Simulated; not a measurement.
{"formula": "Ba4Ru3O10", "space_group": "Cmce", "property": "the elastic constants, and the bulk, shear and Young's moduli", "method": {"name": "small strains, starting from the crystal as relaxed in optB88-vdW", "program": "VASP 6.6.1", "run_in": "optB88-vdW", "as_run": ["VASP strained the relaxed crystal, in optB88-vdW."], "in_general": "The cell is strained slightly along each independent direction, its atoms are relaxed, and the elastic constants are read from the stresses, in the ground state's own method and magnetic order. The moduli are Hill's means for a dense polycrystal at 0 K. They say how a perfect crystal gives at first, and nothing of when it yields or breaks. Our DFT code, VASP or ABINIT gives the forces and stresses, and our own scripts fit the constants to them. Outside our DFT code they also relax the atoms, and they correct VASP's stress for its cutoff."}, "notes": ["VASP strained the relaxed crystal, in optB88-vdW."], "structure": {"cell": {"a": 5.782, "b": 13.308, "c": 13.117}, "sites": [["Ba", "8f", 0, 0.0358, 0.3616], ["Ba", "8f", 0, 0.2385, 0.1113], ["Ru", "4a", 0, 0, 0], ["Ru", "8f", 0, 0.1246, 0.85], ["O", "8e", 0.25, 0.3767, 0.25], ["O", "8f", 0, 0.0349, 0.1532], ["O", "8f", 0, 0.2296, 0.353], ["O", "16g", 0.2303, 0.1112, 0.9651]], "relaxed_in": "optB88-vdW", "starting_structure": "a calculated one from the Materials Project"}, "values": {"bulk_modulus_in_GPa": 107, "shear_modulus_in_GPa": 46, "Young's_modulus_in_GPa": 120}, "notes_on_the_results": {"notes": ["Elastic constants in GPa (atoms relaxed under strains of about 1%, x along a and y in the plane of a and b): C₁₁ = 177, C₁₂ = 75.2, C₁₃ = 69.5, C₂₂ = 184, C₂₃ = 79.5, C₃₃ = 160, C₄₄ = 49.2, C₅₅ = 39.7, C₆₆ = 41.8.", "A polycrystal, by Hill's mean: bulk modulus 107 GPa, shear modulus 45.6 GPa, Young's modulus 120 GPa, Poisson's ratio 0.31."]}, "run_times": {"this_calculation": ["The learned potential PET-OMat, finite-difference Hessian to precondition DFT's relaxation, 7 runs (34 atoms): 10 to 13 s each on 4 vCPUs, summing to 82 s.", "VASP, optB88-vdW relaxation in a fixed cell for the elastic constants, 7 runs (34 atoms, 500 k-points, spin-polarised): from 1.7 h (2 steps) to 5.2 h (4 steps) on 32 vCPUs, summing to 30 h.", "VASP, optB88-vdW single point for the elastic constants (34 atoms, 500 k-points, spin-polarised): 64 min on 32 vCPUs (AMD EPYC).", "Together these used 1006 vCPU-hours."]}}